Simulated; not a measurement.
{"formula": "La2O(CN2)2", "space_group": "C2/c", "property": "Bader charges", "method": {"name": "r²SCAN, with Bader's analysis of the density", "program": "our DFT code", "known_error": "In our tests on over 100 crystals, our DFT code's and VASP's mean charges of an element differed by 0.01 e in the median, and by about 0.3 e at most, in perchlorates, where our DFT code's match a calculation with all the electrons."}, "notes": ["A Bader charge is not an oxidation state: in a salt it's usually smaller, and in an alloy it also counts how the atoms share the space.", "Our own script averages the atoms' charges, and gives any maximum of the density on a bond between two like atoms of a non-metal or metalloid to those atoms.", "The remaining notes are on the crystal's structure and ground state.", "The gap in r²SCAN is typically 20 to 30% too narrow, by our tests."], "values": {"mean_charges_e": {"La": 2.16, "C": 1.68, "O": -1.35, "N": -1.58}, "mean_basin_volumes_Å3": {"La": 18.6, "C": 5.9, "O": 13.2, "N": 15.8}}, "structure": {"cell": {"a": 13.54, "b": 6.261, "c": 6.108, "beta": 104.75}, "sites": [["La", "8f", 0.1006, 0.2145, 0.0753], ["C", "8f", 0.1526, 0.2737, 0.6116], ["O", "4e", 0, 0.974, 0.25], ["N", "8f", 0.0922, 0.3823, 0.4704], ["N", "8f", 0.2084, 0.1583, 0.7524]], "relaxed_in": "r²SCAN", "starting_structure": "a measured one from the Crystallography Open Database"}, "ground_state": {"method": "r²SCAN", "program": "our DFT code", "energy_above_hull_meV_per_atom": 0, "magnetic_order": "none"}, "run_times": {"this_property": ["Our DFT code, r²SCAN single point with Bader charges (18 atoms, 144 k-points): 8 s on 16 vCPUs (AMD EPYC)."]}}